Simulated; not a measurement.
{"formula": "Cd3As2", "space_group": "I4_1/acd", "property": "relaxed structure and ground state", "method": {"name": "optB88-vdW", "program": "VASP 6.6.1", "in_general": "The crystal is relaxed with density functional theory in VASP, a plane-wave PAW code, using optB88-vdW, a nonlocal van der Waals functional, with spin. DFT starts from a learned potential's guess (PET-MAD or PET-OMat) where that lies near the starting structure, and from the starting structure too where the guess goes far. A few collinear magnetic orders are tried wherever a moment survives, and the relaxation keeps the starting symmetry unless such an order lowers it. All this is at 0 K, for perfectly ordered crystals, without zero-point energy, spin–orbit coupling or a Hubbard U. VASP gives the energies, forces and stresses, and our own optimiser moves the atoms and the cell, with the stress corrected for the finite cutoff."}, "values": {"volume_Å3_per_atom": 26.56, "density_g_per_cm3": 6.09, "formation_energy_eV_per_atom": -0.081, "band_gap_eV": 0.0, "magnetic_order": "none"}, "structure": {"origin_choice": 2, "cell": {"a": 12.816, "c": 25.871}, "sites": [["Cd", "32g", 0.1075, 0.1383, 0.3235], ["Cd", "32g", 0.1177, 0.1033, 0.0623], ["Cd", "32g", 0.1176, 0.1103, 0.6987], ["As", "16d", 0, 0.25, 0.2516], ["As", "16e", 0.2401, 0, 0.25], ["As", "32g", 0.0087, 0.0048, 0.6272]], "relaxed_in": "optB88-vdW", "starting_structure": "a measured one from the Crystallography Open Database", "before_relaxation": {"space_group": "I4_1/acd", "origin_choice": 2, "cell": {"a": 12.633, "c": 25.427}, "sites": [["Cd", "32g", 0.1078, 0.1383, 0.3225], ["Cd", "32g", 0.1188, 0.1061, 0.0625], ["Cd", "32g", 0.1196, 0.1105, 0.6975], ["As", "16d", 0, 0.25, 0.2507], ["As", "16e", 0.2392, 0, 0.25], ["As", "32g", 0.0079, 0.004, 0.6268]]}}, "measured": ["Measured at 100 K: a = 12.633 Å and c = 25.427 Å (Ali et al., Inorganic Chemistry, 2014; COD 4337945). The relaxed volume is 4.7% larger. In the measured cell, the relaxed fractional coordinates put every atom within 0.04 Å of its measured place."], "notes_on_the_results": {"notes": ["Relaxed Cd₃As₂: space group I4_1/acd, 80 atoms in the primitive cell, 26.56 Å³ per atom, 6.09 g/cm³", "Neighbours: Cd1 has 4 As (3 at 2.68 to 2.72 and 1 at 3.11 Å) [CdAs₄ tetrahedron, uneven bonds, angles 99 to 119°]. Cd2 has 4 As at 2.63 to 3.01 Å and 3 Cd (1 at 3.29, 1 at 3.33 and 1 at 3.41 Å) [CdAs₄ tetrahedron, uneven bonds, angles 99 to 124°]. Cd3 has 4 As (3 at 2.66 to 2.71 and 1 at 3.06 Å) and 2 Cd at 3.33 and 3.41 Å [CdAs₄ tetrahedron, uneven bonds, angles 96 to 119°]. As1 has 6 Cd (2 at 2.71, 2 at 2.72 and 2 at 2.92 Å). As2 has 6 Cd (2 at 2.63, 2 at 2.66 and 2 at 3.11 Å). As3 has 6 Cd at 2.65 to 3.06 Å.", "Formation energy: −0.081 eV per atom, from hcp Cd (space group P6_3/mmc) and grey As (space group R-3m).", "Magnetism: no moments. No lower state came from starting with parallel spins.", "Band gap (optB88-vdW): none, or under 0.05 eV, as the valence and conduction bands touch or nearly do. The density of states at the Fermi level, averaged over about 0.1 eV, is under 0.02 per eV per atom."]}, "run_times": {"this_calculation": ["The learned potential PET-MAD, first guess at the structure, which DFT may not use (80 atoms): 16 s on 4 vCPUs (AMD EPYC).", "VASP, optB88-vdW single point, 4 runs (80 atoms): from 30 min (16 k-points, light settings) to 65 min (16 k-points, spin-polarised, light settings) on 32 vCPUs, summing to 3.3 h.", "The learned potential PET-OMat, finite-difference Hessian to precondition DFT's relaxation (80 atoms): 14 s on 4 vCPUs (Intel Xeon).", "VASP, optB88-vdW relaxation (80 atoms, 16 k-points, 3 steps): 2.1 h on 32 vCPUs (Intel Xeon).", "VASP, optB88-vdW single point with band energies (80 atoms, 3×3×3 k-mesh, bands at 34 k-points): 2.8 h on 32 vCPUs (Intel Xeon).", "Together these used 263 vCPU-hours."]}}